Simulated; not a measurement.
{"formula": "FeGeOTe", "space_group": "P4/nmm", "property": "altermagnetism and spin splitting", "method": {"name": "r²SCAN", "program": "dft", "known_error": "Its classing of a given order agreed with a second analysis for all 137 antiferromagnets in our tests, so it is as sure as the calculated order and structure."}, "notes": ["These values belong to the calculated collinear order, which may well not be the real one, and another order would have others.", "The values leave out spin–orbit coupling.", "The remaining notes are on the crystal's structure and ground state.", "r²SCAN can give a metal moments that are too large, or that the real one lacks, and can choose the wrong order."], "caution": "The crystal's structure or ground state is in some doubt; see the notes after the results.", "structure": {"origin_choice": 2, "cell": {"a": 4.087, "c": 8.754}, "sites": [["Fe", "2c", 0.25, 0.25, 0.0095], ["Ge", "2c", 0.25, 0.25, 0.3349], ["O", "2a", 0.75, 0.25, 0], ["Te", "2c", 0.25, 0.25, 0.657]], "relaxed_in": "r²SCAN", "starting_structure": "a calculated one from the Open Quantum Materials Database"}, "values": {"is_altermagnet": false, "largest_spin_moment_within_a_sphere_μB": 3.43}, "ground_state": {"method": "r²SCAN", "program": "dft", "energy_above_hull_meV_per_atom": 217, "magnetic_order": "antiferromagnetic"}, "notes_on_the_results": {"notes": ["In the calculated order, spins are opposed in 1/4 of the Fe–Fe pairs at 2.89 Å and in half at 4.09 Å. The real crystal's pattern can be another.", "It isn't an altermagnet, since a translation takes one spin's atoms to the other's, which makes the two spins' bands the same at every k-point. None of the orders that were searched is one.", "The remaining notes are on the crystal's structure and ground state.", "In its magnetic order, a distortion shifts atoms by up to 0.01 Å, which is averaged out in the structure that is given."]}}